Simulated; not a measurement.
{"formula": "TmFe2B2", "space_group": "I4/mmm", "property": "magnetic moments under pressure", "method": {"name": "r²SCAN, from cells of slightly less and more volume with the shape and atoms relaxed, at 0 K", "program": "our DFT code", "known_error": "In our tests of r²SCAN on three strongly magnetic metals, the net moment's fall with pressure was within 12% of the measured one in two of them, but three times too small in YFe₂, and in 29 crystals whose d ln m/d ln V was 1 or more, another meta-GGA found no magnetic order in half, and typically differed by a factor of two in the rest; none of those tests used our PAW files with 4f in the core."}, "notes": ["The remaining notes are on the crystal's structure and ground state.", "Tm is calculated as trivalent, with its 4f electrons held in the core, so their moment and levels are left out. Its PAW file is pslibrary's, regenerated with an added f projector that was set by agreement with VASP.", "r²SCAN puts the magnetic metals Cr, Fe and Co too low in energy beside many of their compounds, so one that has been made can seem unstable, most of all where that element is among its competing phases.", "r²SCAN can give a metal moments that are too large, or that the real one lacks, and can choose the wrong order."], "values": {"log_moment_slope_with_log_volume": 0.79, "hydrostatic_bulk_modulus_GPa": 185}, "structure": {"cell": {"a": 3.455, "c": 9.381}, "sites": [["Tm", "2a", 0, 0, 0], ["Fe", "4d", 0, 0.5, 0.25], ["B", "4e", 0, 0, 0.3898]], "relaxed_in": "r²SCAN", "starting_structure": "a calculated one from the Materials Project"}, "ground_state": {"method": "r²SCAN", "program": "our DFT code", "energy_above_hull_meV_per_atom": 39, "magnetic_order_without_4f_moments": "ferromagnetic"}, "notes_on_the_results": {"notes": ["With 2% less and more volume (steps of 0.02 in ln V), and the shape and atoms relaxed, in the same magnetic order, the pressure changes by +3.90 and −3.50 GPa, which is a bulk modulus of 185 GPa. Each 1% of volume changes a by 0.27% and c by 0.46%.", "The integral of the spin density's size, which is 0.89 μB per atom, changes by −1.66% when squeezed and by +1.49% when stretched, so d ln m/d ln V is 0.79. The net moment changes by −0.020 and +0.017 μB per formula unit."]}, "run_times": {"this_property": ["Our DFT code, r²SCAN relaxation in a fixed cell, 7 runs (5 atoms, 1,600 k-points, spin-polarised): from 9 s to 12 s (both of those: 3 steps) on 16 vCPUs (AMD EPYC), summing to 71 s."]}}